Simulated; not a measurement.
{"material": "amorphous SiO₂/largely crystalline HfO₂ with an oxide layer of 75% Sm and 25% Al", "family": "dipole layers between amorphous silica and largely crystalline hafnia", "design": {"dopant": "Sm", "codopant": "Al", "share": 25}, "added_cations_1e14_per_cm2": {"Al": 1.81, "Sm": 5.44}, "method": "Learned potentials made this structure. NEP89 quenched the two films, and PET-MAD relaxed them, and then, with every mass set to 25 u, melted the middle of the stack at 5000 K, held it at 3200 K for 4.5 ps, cooled it to 1400 K in 9 ps and then to 100 K, and relaxed it. r²SCAN in our DFT code at 500 eV (PAW, Γ point, dipole correction) then relaxed it for up to 12 steps, towards 0.12 eV/Å. Atoms tagged 0 stayed where the potentials put them, and those tagged 2 moved as one body. The undoped stacks' and crystalline oxides' values were calculated beforehand in our DFT code, with the same PAW files. A threshold shift is the vacuum step of a blank, which is the same stack with a layer of HfO₂, less this stack's. The learned potential is poor for open 4f shells, so it melted Y in place of Sm, and only the DFT relaxation tells the two apart. There Sm is trivalent, with its 4f electrons held in the core, so their levels are left out of the gap.", "check_against_measurements": "This method missed its check: for six elements, differences between mean shifts were 0.32 V off, where 0.25 was allowed and predicting no change gives 0.44. That supports a large change's direction, and not its size. The other quantities are unchecked. Measured with Al alone, in other stacks: +40 mV for each 10¹⁴/cm² (Suarez-Segovia et al., IEEE Electron Device Letters), and +0.12 V for 0.56 nm of its oxide (Zheng et al., IEEE Transactions on Electron Devices, 2022). No measured shift was compared for Sm.", "limits": "There is no silicon channel, gate metal or fixed charge, and the layer was put at the interface by hand. The potentials have no explicit long-range electrostatics. PET-MAD's energies favour large dipoles more than r²SCAN's do, so it probably exaggerates differences between layers. The slab's free faces can set its gap. The melt's height is fixed by an assumed volume for each oxide, which the added thickness mostly repeats.", "note": "This is one small glass. Its step scatters from glass to glass by 0.6 to 1.2 V, depending on the layer, so only the mean of many is a prediction. A state's shares are as our DFT code divides it among the atoms, and another division would give other shares.", "caution": "Some of these results are doubtful; see the notes after them.", "zero_of_the_shifts": "The blank only adds HfO₂ to HfO₂, which should shift nothing, yet its vacuum step lies 0.26 ± 0.05 V from that of the stack with no layer, for an unknown cause. So the zero of these shifts is unsure by about that much, and those from the blank were mostly more negative than the measured ones.", "threshold_shift_of_all_cells_V": {"mean": -0.41, "standard_error": 0.08, "cells": 128, "mean_from_the_stack_with_no_layer": -0.145}, "r2SCAN": {"vacuum_step_hafnia_less_silica_eV": -1.713, "slab_gap_eV": 4.064, "highest_filled_state_shares": {"Si": 0.04, "O": 0.94, "Hf": 0.0, "Al": 0.0, "Sm": 0.02}, "lowest_empty_state_shares": {"Si": 0.0, "O": 0.4, "Hf": 0.6, "Al": 0.0, "Sm": 0.0}, "threshold_shift_V": -0.379, "largest_force_left_eV_per_angstrom": 1.429, "dopants": {"Al": {"effective_coordination_number": 4.23, "oxygen_bond_angstrom": 1.781, "share_of_its_oxygens_on_Si": 0.56, "share_of_its_oxygens_on_Hf": 0.56}, "Sm": {"effective_coordination_number": 5.71, "oxygen_bond_angstrom": 2.371, "share_of_its_oxygens_on_Si": 0.52, "share_of_its_oxygens_on_Hf": 0.52}}, "Si_O_Si_bridges": 40, "oxygens_on_one_Si": 16, "O_O_bonds": 0}, "structure_from_the_learned_potentials": {"cell_angstrom": [10.5, 10.5, 29.0], "elements": "Si O Si Si Si O O O O Si O O Si O O O O O Si O O Si O O Si Si O Si O Si O O O O Si O O Si O Si O O O Si Si O Si Si Si O Si O O O Si O O O O O O O O Si O O O O O Si O O O Hf Hf Hf Hf Hf Hf O Hf O Hf O O O O O Hf Hf O O O O Hf O O O Hf O O O O O Hf O O O O Hf Hf Hf Hf O O O O O O O O Hf O Hf O O O Hf O O O O Hf O O O O Hf O Hf O O Hf O Al Sm O Sm O O O O Sm O Sm O Al Sm O O O O O Sm", "tags": "11110110001110111110001100100110001001000111100100111100011001000011011112122121111121212221122221111212121121221211221111211221112211222222122211111111111111111111", "positions_angstrom": [[6.247, 9.441, 11.013], [7.114, 0.183, 11.608], [5.348, 8.899, 13.787], [2.11, 6.933, 9.287], [8.864, 7.868, 6.289], [1.865, 2.093, 13.201], [1.201, 5.589, 9.034], [5.533, 2.681, 6.627], [7.373, 4.471, 5.987], [2.384, 2.802, 8.842], [0.904, 10.095, 13.764], [9.329, 4.345, 10.073], [5.312, 4.748, 15.522], [10.433, 10.126, 8.517], [4.978, 10.08, 10.253], [8.825, 1.1, 9.805], [9.574, 6.882, 9.622], [3.191, 1.569, 9.601], [8.036, 7.335, 9.306], [9.747, 3.645, 5.338], [7.304, 3.575, 8.431], [9.928, 2.061, 5.718], [4.845, 3.084, 12.398], [9.551, 9.976, 11.92], [4.35, 5.27, 8.746], [6.373, 3.944, 7.137], [1.918, 7.467, 10.81], [0.784, 9.171, 7.505], [3.167, 4.187, 8.627], [1.166, 6.8, 12.132], [6.694, 8.239, 14.421], [6.188, 0.344, 5.608], [8.029, 0.079, 7.453], [1.421, 7.861, 8.191], [10.119, 5.41, 9.077], [2.064, 2.247, 7.379], [4.922, 0.519, 7.96], [5.501, 3.445, 11.002], [10.311, 8.581, 6.368], [8.949, 4.845, 6.119], [3.718, 6.763, 8.826], [10.355, 7.701, 12.738], [5.542, 8.617, 12.204], [7.718, 4.396, 9.78], [4.663, 0.96, 9.477], [1.906, 10.106, 6.822], [2.13, 1.106, 6.246], [8.64, 0.707, 11.38], [5.07, 1.144, 6.46], [5.334, 5.141, 7.478], [1.192, 1.123, 14.357], [5.062, 3.133, 15.721], [5.601, 2.148, 10.017], [7.242, 5.94, 9.51], [7.746, 10.481, 5.847], [3.649, 1.097, 5.662], [9.071, 6.394, 5.614], [4.953, 4.765, 10.192], [6.925, 4.894, 15.053], [9.815, 1.931, 7.347], [0.899, 1.515, 5.247], [10.379, 1.791, 14.973], [9.45, 4.824, 7.676], [9.256, 0.728, 8.286], [8.181, 7.773, 7.774], [7.981, 8.925, 5.408], [0.671, 5.37, 11.71], [7.087, 3.847, 11.158], [8.751, 1.072, 5.13], [10.106, 9.257, 13.271], [7.267, 8.485, 10.154], [1.14, 2.967, 9.837], [1.936, 0.724, 20.113], [7.141, 9.108, 23.44], [5.212, 7.428, 18.306], [8.891, 6.524, 22.342], [5.389, 1.273, 22.339], [3.66, 4.78, 19.743], [5.389, 6.522, 22.343], [9.36, 4.562, 13.794], [7.146, 4.98, 19.78], [4.048, 8.214, 14.438], [8.95, 2.413, 18.542], [1.866, 3.593, 20.147], [1.888, 10.403, 23.81], [8.854, 3.725, 20.045], [0.144, 5.116, 21.862], [0.112, 6.176, 18.153], [0.14, 9.111, 23.441], [1.889, 6.523, 22.346], [0.136, 10.365, 21.857], [3.583, 6.169, 18.295], [1.84, 6.231, 20.15], [3.638, 10.36, 21.855], [0.14, 3.859, 23.443], [7.141, 2.386, 22.051], [1.887, 2.709, 23.867], [5.343, 6.246, 20.203], [9.069, 7.574, 18.465], [3.642, 0.854, 18.033], [8.988, 6.27, 20.174], [8.891, 7.96, 23.868], [5.036, 10.444, 14.278], [5.389, 10.401, 23.812], [7.229, 10.246, 19.611], [0.141, 7.641, 22.051], [5.515, 3.786, 19.631], [5.575, 5.615, 16.909], [8.888, 10.402, 23.816], [3.89, 10.252, 19.725], [8.891, 1.273, 22.341], [3.64, 9.109, 23.44], [10.494, 10.22, 19.762], [1.89, 7.963, 23.87], [5.611, 8.986, 19.617], [5.538, 8.822, 16.836], [7.142, 10.359, 21.856], [3.639, 7.635, 22.054], [2.345, 7.519, 16.224], [7.679, 4.01, 17.772], [0.458, 8.686, 18.561], [7.503, 9.553, 15.804], [0.139, 2.393, 22.048], [1.84, 2.282, 18.611], [3.371, 3.475, 18.142], [7.141, 7.636, 22.052], [8.887, 5.151, 23.813], [1.858, 7.227, 18.159], [0.068, 1.05, 18.268], [8.59, 6.723, 16.367], [5.39, 2.709, 23.865], [3.636, 5.108, 21.86], [0.162, 4.884, 19.763], [7.245, 1.291, 18.264], [7.137, 5.11, 21.857], [3.639, 2.386, 22.052], [5.388, 5.15, 23.815], [3.638, 3.857, 23.443], [8.891, 2.71, 23.869], [1.887, 1.275, 22.338], [8.902, 1.055, 20.2], [5.39, 7.96, 23.866], [7.14, 3.857, 23.441], [1.89, 5.152, 23.822], [3.083, 6.798, 14.741], [3.542, 9.587, 16.202], [9.023, 1.997, 12.273], [0.369, 3.334, 11.79], [7.522, 0.912, 15.41], [9.117, 9.0, 14.538], [8.843, 8.984, 20.035], [4.074, 5.366, 14.75], [8.617, 6.48, 14.187], [2.084, 6.733, 13.405], [4.048, 1.961, 14.0], [5.425, 0.981, 20.172], [7.382, 5.515, 16.821], [5.339, 2.421, 17.906], [0.222, 3.503, 18.196], [2.478, 0.891, 15.375], [3.3, 8.714, 18.504], [8.081, 9.26, 17.727], [7.18, 6.589, 18.444], [8.528, 2.66, 14.343]]}, "structure_after_r2SCAN": {"cell_angstrom": [10.5, 10.5, 29.0], "elements": "Si O Si Si Si O O O O Si O O Si O O O O O Si O O Si O O Si Si O Si O Si O O O O Si O O Si O Si O O O Si Si O Si Si Si O Si O O O Si O O O O O O O O Si O O O O O Si O O O Hf Hf Hf Hf Hf Hf O Hf O Hf O O O O O Hf Hf O O O O Hf O O O Hf O O O O O Hf O O O O Hf Hf Hf Hf O O O O O O O O Hf O Hf O O O Hf O O O O Hf O O O O Hf O Hf O O Hf O Al Sm O Sm O O O O Sm O Sm O Al Sm O O O O O Sm", "tags": "11110110001110111110001100100110001001000111100100111100011001000011011112122121111121212221122221111212121121221211221111211221112211222222122211111111111111111111", "positions_angstrom": [[6.414, 9.458, 10.944], [7.36, 0.056, 11.717], [5.571, 8.695, 13.513], [2.134, 6.914, 9.239], [8.864, 7.868, 6.289], [1.898, 2.205, 13.683], [1.211, 5.572, 9.082], [5.533, 2.681, 6.627], [7.373, 4.471, 5.987], [2.384, 2.802, 8.842], [1.198, 10.247, 14.025], [9.338, 4.336, 10.091], [5.959, 4.522, 15.066], [10.433, 10.126, 8.517], [5.153, 10.225, 10.303], [8.89, 1.075, 9.843], [9.618, 6.866, 9.606], [3.21, 1.581, 9.616], [8.095, 7.317, 9.286], [9.747, 3.645, 5.338], [7.304, 3.575, 8.431], [9.928, 2.061, 5.718], [4.698, 3.015, 12.203], [9.947, 10.014, 11.942], [4.35, 5.27, 8.746], [6.373, 3.944, 7.137], [2.074, 7.424, 10.774], [0.784, 9.171, 7.505], [3.167, 4.187, 8.627], [1.421, 6.774, 12.101], [7.031, 8.307, 14.075], [6.188, 0.344, 5.608], [8.029, 0.079, 7.453], [1.421, 7.861, 8.191], [10.128, 5.376, 9.078], [2.064, 2.247, 7.379], [4.922, 0.519, 7.96], [5.497, 3.473, 10.917], [10.311, 8.581, 6.368], [8.949, 4.845, 6.119], [3.718, 6.763, 8.826], [11.029, 7.892, 12.902], [5.668, 8.427, 11.942], [7.737, 4.386, 9.782], [4.697, 1.014, 9.455], [1.906, 10.106, 6.822], [2.13, 1.106, 6.246], [8.862, 0.644, 11.428], [5.07, 1.144, 6.46], [5.334, 5.141, 7.478], [1.376, 1.163, 14.84], [5.978, 2.883, 15.246], [5.648, 2.237, 9.873], [7.278, 5.945, 9.549], [7.746, 10.481, 5.847], [3.649, 1.097, 5.662], [9.071, 6.394, 5.614], [4.964, 4.829, 10.191], [7.481, 4.716, 14.434], [9.815, 1.931, 7.347], [0.899, 1.515, 5.247], [10.516, 1.555, 15.651], [9.45, 4.824, 7.676], [9.256, 0.728, 8.286], [8.181, 7.773, 7.774], [7.981, 8.925, 5.408], [0.37, 5.622, 11.862], [7.079, 3.847, 11.164], [8.751, 1.072, 5.13], [10.504, 9.37, 13.332], [7.434, 8.561, 10.064], [1.137, 2.988, 9.82], [2.828, 0.124, 19.704], [8.056, 8.453, 23.02], [6.002, 6.849, 17.99], [9.806, 5.869, 21.921], [6.303, 0.617, 21.918], [4.54, 4.112, 19.294], [6.303, 5.867, 21.922], [9.978, 4.111, 13.88], [8.044, 4.338, 19.394], [4.473, 7.724, 14.174], [9.936, 1.759, 17.723], [2.79, 2.969, 19.656], [2.802, 9.748, 23.389], [9.684, 3.116, 19.268], [1.058, 4.46, 21.442], [0.909, 5.517, 17.77], [1.055, 8.456, 23.02], [2.803, 5.867, 21.925], [1.051, 9.71, 21.436], [4.411, 5.549, 17.908], [2.685, 5.588, 19.765], [4.552, 9.705, 21.434], [1.055, 3.204, 23.022], [8.055, 1.73, 21.63], [2.802, 2.054, 23.446], [6.206, 5.632, 19.796], [9.894, 6.972, 18.086], [4.446, 0.215, 17.613], [9.857, 5.637, 19.795], [9.806, 7.305, 23.448], [4.928, 10.149, 14.007], [6.303, 9.746, 23.391], [8.133, 9.634, 19.248], [1.055, 6.986, 21.63], [6.404, 3.179, 19.18], [6.361, 5.385, 16.39], [9.802, 9.746, 23.395], [4.783, 9.639, 19.355], [9.805, 0.618, 21.92], [4.555, 8.453, 23.019], [11.384, 9.626, 19.374], [2.804, 7.307, 23.449], [6.456, 8.374, 19.303], [6.059, 8.357, 16.564], [8.056, 9.703, 21.435], [4.553, 6.98, 21.633], [2.905, 6.881, 15.936], [8.373, 3.316, 16.87], [1.272, 8.06, 18.158], [7.845, 9.199, 15.64], [1.054, 1.738, 21.628], [2.768, 1.624, 18.055], [4.289, 2.868, 17.633], [8.055, 6.98, 21.631], [9.801, 4.496, 23.392], [2.642, 6.564, 17.876], [0.981, 0.363, 17.826], [9.36, 6.258, 15.925], [6.304, 2.054, 23.445], [4.55, 4.453, 21.439], [1.03, 4.184, 19.315], [8.253, 0.584, 17.839], [8.052, 4.454, 21.437], [4.553, 1.731, 21.631], [6.302, 4.495, 23.394], [4.553, 3.202, 23.022], [9.806, 2.054, 23.448], [2.801, 0.619, 21.917], [9.842, 0.44, 19.777], [6.304, 7.305, 23.445], [8.054, 3.202, 23.02], [2.804, 4.497, 23.401], [3.572, 6.27, 14.404], [3.848, 9.097, 15.981], [9.17, 1.911, 12.392], [0.548, 3.32, 11.982], [7.363, 0.54, 15.3], [9.466, 9.05, 14.507], [9.739, 8.357, 19.639], [4.568, 4.849, 14.378], [9.24, 6.128, 13.663], [2.476, 6.157, 13.119], [4.238, 1.921, 14.017], [6.332, 0.369, 19.753], [8.162, 5.053, 16.377], [6.322, 1.736, 17.357], [1.202, 2.884, 17.706], [2.736, 0.96, 15.781], [4.038, 8.063, 18.3], [8.662, 8.55, 17.436], [8.051, 5.878, 18.048], [8.598, 2.532, 14.566]]}, "notes_on_the_results": {"known_limit": "Where our DFT code holds a lanthanide's 4f shell in the core, it uses pslibrary's PAW files with an added f projector. That projector was set by agreement with VASP, so a repeat in VASP isn't wholly independent. "}, "run_times": ["melt and quench of 2 cells with the learned potential PET-MAD, 64 runs (164 atoms): 2,030 to 4,439 s each on 4 vCPUs (AMD EPYC, Intel Xeon).", "r²SCAN relaxation in our DFT code, 128 runs (164 atoms): 111 to 1,265 s each on 16 vCPUs (AMD EPYC, Intel Xeon).", "HSE06 single point in our DFT code, 4 runs (164 atoms): 467 to 897 s each on 16 vCPUs (AMD EPYC, Intel Xeon)."]}